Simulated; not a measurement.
{"formula": "TiPt2", "space_group": "Cmcm", "property": "Bader charges", "method": {"name": "r²SCAN, with Bader's analysis of the density", "program": "our DFT code", "known_error": "In our tests on over 100 crystals, our DFT code's and VASP's mean charges of an element differed by 0.01 e in the median, and by about 0.3 e at most, in perchlorates, where our DFT code's match a calculation with all the electrons."}, "notes": ["A Bader charge is not an oxidation state: in a salt it's usually smaller, and in an alloy it also counts how the atoms share the space.", "Our own script averages the atoms' charges, and gives any maximum of the density on a bond between two like atoms of a non-metal or metalloid to those atoms.", "Electrons between the atoms, as in an electride, count as an atom's unless the density has a maximum there.", "The values leave out spin–orbit coupling."], "caution": "The crystal's structure or ground state is in some doubt; see the notes after the results.", "structure": {"cell": {"a": 8.462, "b": 4.766, "c": 4.591}, "sites": [["Ti", "4c", 0, 0.2179, 0.25], ["Pt", "8g", 0.1617, 0.6932, 0.25]], "relaxed_in": "r²SCAN", "starting_structure": "a calculated one from the Alexandria database"}, "values": {"mean_charges_e": {"Ti": 1.64, "Pt": -0.82}, "mean_basin_volumes_Å3": {"Ti": 9.0, "Pt": 18.6}}, "ground_state": {"method": "r²SCAN", "program": "our DFT code", "energy_above_hull_meV_per_atom": 60, "magnetic_order": "none"}, "notes_on_the_results": {"notes": ["The remaining notes are on the crystal's structure and ground state.", "Another structure of this formula, one built by analogy with a form of TiPd₂, in space group Immm, lies 16 meV per atom below the crystal."]}, "run_times": {"this_property": ["Our DFT code, r²SCAN single point with Bader charges (6 atoms, 972 k-points): 37 s on 4 vCPUs (Intel Xeon)."]}}